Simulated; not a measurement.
{"material": "Hf0.5Zr0.5O2 with Gd on 6.25% of the cation sites and compensating vacancies on 1.56% of the O sites, as a (001) film at -2% biaxial strain", "series": ["Hf0.5Zr0.5O2 with 2 X on cation sites and 1 anion vacancy, in a cell of 32 formula units, as a (001) film at -2% strain: the element X changes", "Hf0.5Zr0.5O2 with 2 Gd on cation sites and 1 anion vacancy, in a cell of 32 formula units, as a (001) film: the strain changes", "Fluorite oxides with 2 Gd on cation sites and 1 anion vacancy, in a cell of 32 formula units, as a (001) film at -2% strain: the host changes", "Hf0.5Zr0.5O2 with 2n Gd on cation sites and n anion vacancies, in a cell of 32 formula units, as a (001) film at -2% strain: the number n changes"], "method": "Plane-wave PAW DFT in our DFT code, with static nuclei, in a neutral periodic cell of 32 formula units, Hf15Zr15Gd2O63. Structures were searched with the learned potential PET-MAD, which also proposed the steps, and relaxed on r²SCAN+rVV10's forces at the k-point (¼, ¼, ¼). Values in r²SCAN, PBEsol and LDA are each relaxed again in that functional, on its own lattice, and HSE06's are single points on the r²SCAN+rVV10 structures. Energies, gaps and charges are taken on four k-points that include Γ, after a search for lower electronic states, which also tries spin in the main method, and in the others if the gap is narrow. A gap is between the last filled and the first empty level there, a defect's included. The smooth cutoff is centred at 570 eV, or 510 eV in HSE06. The film is a bulk cell with no surfaces, whose plane is held at this strain from the same composition's stress-free polar phase (positive is tensile). It can stretch and shear out of that plane. The polar phase's long axis is a, its polar and spacer layers alternate along b, and its polar axis is c. Space groups are those of the pure oxides. Each phase was tested for a plateau by relaxing its atoms further, towards 0.001 eV/Å, and then its cell if they moved, and any fall of over 0.5 meV per formula unit was kept. The cations are in one fixed quasi-random arrangement. The 4f shell of Gd is held in the core. Coordinations are Hoppe's effective ones, with their weighted bond lengths. PET-MAD tried each compensating vacancy or guest anion on each site in turn, separately in each stress-free phase. The search for the tetragonal phase leans against forms in which Hf and Zr lose their eighth bond, and of two searches for a sevenfold phase, one that keeps it whole is preferred to one that half collapses. Each rival phase is clamped to the same plane, in the lowest of the orientations that fit it best. The polar phase has the film's named orientation, and is listed again in its own lowest one, which is the fair match for its rivals. Lattices are in the first one's axes. The orientations that are tried follow the pure phase's shape and symmetry, so with dopants or vacancies an untried one can lie lower. The other methods keep the main one's orientations, which needn't be their lowest, as the functionals differ in how far they favour a denser one. A phase that wasn't found may last in an orientation that fits less well. Two cells' levels are lined up by the mean electrostatic potential at their O atoms. There is no vibrational, surface or interface energy.", "known_errors": ["The checks against measurements give mean differences, for r²SCAN+rVV10 unless another method is named. Our marks were set beforehand. A value's is in brackets, and changes between compositions or stresses have to be within 50% of their size, with 80% going the right way.", "The polar phase's lattice constants, against measured ones of HfO2 with Ce, Y or Zr and of ZrO2: 0.6% off on 16 values (mark 1%). This met our marks.", "The HSE06 gap, against a film of Hf0.5Zr0.5O2: 6% too high on 1 value (mark 10%). This met our marks.", "The tetragonal phase's energy over the monoclinic's at 0 K, against the heats of that change in hot HfO2 and ZrO2: 28% too high on 2 values (mark 30%); the change is 98% off. This missed our marks.", "Whether the dopants with which one lab found a high remanent polarisation (Y, La, Sr, Ba, Nd, Sm and Er) favour polar over monoclinic HfO2, at 6.25%, more than those with a low one (Al, Ga, In, Mg, Co and Ni): 42 of 42 pairs go the right way. This met our marks. The order within either group wasn't tested.", "Which way HfO2's phases move with more Y, Sr, Ba, Mg or Ce, against experiment: 5 of 6 go the right way. This met our marks. The wrong one is Mg's.", "Other dopants weren't checked, nor the effects of vacancies or strain.", "VASP's r²SCAN+rVV10 differs by 6% on 23 energies (of 36 meV per formula unit on average).", "In undoped crystals, on 33 energies (of 47 meV per formula unit on average), the differences from the RPA are 6% for r²SCAN+rVV10, 33% for r²SCAN, 13% for PBEsol, 35% for LDA and 50% for HSE06.", "A doped cell's stress-free phases are searched twice, the second time harder. So a lower form may remain.", "Another quasi-random arrangement of the dopants changed 84 energies between phases by 24% on average, and 28 meV per formula unit at most."], "energy_over_the_polar_phase_meV_per_formula_unit": {"monoclinic (P2₁/c)": {"r²SCAN+rVV10": -7.9, "r²SCAN": -25.4, "PBEsol": -25.5, "LDA": -11.2, "HSE06": -33.4, "methods_agree_on_the_sign": "yes"}, "antipolar orthorhombic (Pbca)": {"r²SCAN+rVV10": -42.4, "r²SCAN": -37.6, "PBEsol": -38.5, "LDA": -42.1, "HSE06": -39.8, "methods_agree_on_the_sign": "yes"}, "tetragonal (P4₂/nmc)": {"r²SCAN+rVV10": 8.2, "r²SCAN": 10.5, "PBEsol": 6.2, "LDA": -12.1, "HSE06": 7.7, "methods_agree_on_the_sign": "no"}, "best-oriented polar": {"r²SCAN+rVV10": -23.9, "r²SCAN": -22.9, "PBEsol": -23.1, "LDA": -24.5, "HSE06": -27.4, "methods_agree_on_the_sign": "yes"}}, "lowest_of_these": {"r²SCAN+rVV10": "antipolar", "r²SCAN": "antipolar", "PBEsol": "antipolar", "LDA": "antipolar", "HSE06": "antipolar"}, "changes": {"from": "Hf0.5Zr0.5O2 with Gd on 6.25% of the cation sites and compensating vacancies on 1.56% of the O sites, as a (001) film at 0% biaxial strain", "the monoclinic (P2₁/c) phase's energy over that of the polar phase in the film's named orientation, in meV per formula unit": {"r²SCAN+rVV10": 8.2, "r²SCAN": 6.4, "PBEsol": 8.8, "LDA": 10.6, "HSE06": 7.4, "methods_agree_on_the_sign": "yes"}, "the antipolar orthorhombic (Pbca) phase's energy over that of the polar phase in the film's named orientation, in meV per formula unit": {"r²SCAN+rVV10": -31.7, "r²SCAN": -30.7, "PBEsol": -30.4, "LDA": -32.0, "HSE06": -34.6, "methods_agree_on_the_sign": "yes"}, "the tetragonal (P4₂/nmc) phase's energy over that of the polar phase in the film's named orientation, in meV per formula unit": {"r²SCAN+rVV10": -19.4, "r²SCAN": -17.7, "PBEsol": -18.9, "LDA": -29.5, "HSE06": -18.7, "methods_agree_on_the_sign": "yes"}, "the best-oriented polar phase's energy over that of the polar phase in the film's named orientation, in meV per formula unit": {"r²SCAN+rVV10": -23.9, "r²SCAN": -22.9, "PBEsol": -23.1, "LDA": -24.5, "HSE06": -27.4, "methods_agree_on_the_sign": "yes"}, "the polar phase's gap, in eV": {"r²SCAN+rVV10": 0.02, "r²SCAN": 0.02, "PBEsol": 0.0, "LDA": -0.01, "HSE06": 0.02, "methods_agree_on_the_sign": "too close to tell"}, "the polar phase's last filled and first empty levels, in eV": {"HSE06": [0.05, 0.06]}}, "phases": {"polar orthorhombic (Pca2₁)": {"search": "PET-MAD relaxed 17 starts, of which 17 kept this phase, and r²SCAN+rVV10 refined 1.", "r²SCAN+rVV10": {"a_b_c_A": [5.163, 4.957, 5.165], "angles_deg": [89.6, 90.0, 90.0], "volume_per_cation_site_A3": 33.05, "by_element": {"Gd": {"coordination": 6.4, "bond_A": 2.279, "bader_charge_e": 2.19}, "Hf": {"coordination": 6.7, "bond_A": 2.116, "bader_charge_e": 2.72}, "Zr": {"coordination": 6.6, "bond_A": 2.126, "bader_charge_e": 2.68}, "O": {"coordination": 3.4, "bond_A": 2.125, "bader_charge_e": -1.36}}, "mean_anion_shifts_from_fluorite_A": {"tetragonal_along_a": 0.334, "polar_along_c": 0.287, "antipolar_along_c": 0.285}, "mean_stress_in_the_plane_GPa": -9.6, "rms_shift_from_the_pure_phase_A": 0.11}, "r²SCAN": {"a_b_c_A": [5.178, 4.969, 5.178], "angles_deg": [89.6, 90.0, 90.0]}, "PBEsol": {"a_b_c_A": [5.154, 4.951, 5.16], "angles_deg": [89.6, 90.0, 90.0]}, "LDA": {"a_b_c_A": [5.109, 4.915, 5.12], "angles_deg": [89.6, 90.0, 90.0]}, "gap_eV": {"r²SCAN+rVV10": 3.79, "r²SCAN": 3.86, "PBEsol": 3.37, "LDA": 3.33, "HSE06": 4.89}, "lowest_sites_found": [{"what": "anion vacancy", "bonded_sites": ["Gd", "Hf", "Zr"], "nearest_dopant_A": 2.0}]}, "monoclinic (P2₁/c)": {"search": "PET-MAD relaxed 20 starts, of which 20 kept this phase, and r²SCAN+rVV10 refined 4.", "r²SCAN+rVV10": {"a_b_c_A": [5.163, 4.957, 5.391], "angles_deg": [97.8, 90.1, 90.0], "volume_per_cation_site_A3": 34.17, "by_element": {"Gd": {"coordination": 6.7, "bond_A": 2.272, "bader_charge_e": 2.19}, "Hf": {"coordination": 6.5, "bond_A": 2.105, "bader_charge_e": 2.71}, "Zr": {"coordination": 6.5, "bond_A": 2.119, "bader_charge_e": 2.67}, "O": {"coordination": 3.3, "bond_A": 2.118, "bader_charge_e": -1.35}}, "mean_stress_in_the_plane_GPa": -9.8}, "r²SCAN": {"a_b_c_A": [5.178, 4.969, 5.421], "angles_deg": [97.9, 90.1, 90.0]}, "PBEsol": {"a_b_c_A": [5.154, 4.951, 5.397], "angles_deg": [98.1, 90.1, 90.0]}, "LDA": {"a_b_c_A": [5.109, 4.915, 5.345], "angles_deg": [98.1, 90.1, 90.0]}, "gap_eV": {"r²SCAN+rVV10": 4.19, "r²SCAN": 4.26, "PBEsol": 3.73, "LDA": 3.68, "HSE06": 5.32}, "last_filled_and_first_empty_levels'_shifts_from_the_polar_phase_eV": {"HSE06": [-0.08, 0.35]}, "lowest_sites_found": [{"what": "anion vacancy", "bonded_sites": ["Hf", "Hf", "Zr"], "nearest_dopant_A": 3.4}]}, "antipolar orthorhombic (Pbca)": {"search": "PET-MAD relaxed 18 starts, of which 18 kept this phase, and r²SCAN+rVV10 refined 1.", "r²SCAN+rVV10": {"a_b_c_A": [5.163, 4.957, 5.268], "angles_deg": [90.2, 90.1, 90.0], "volume_per_cation_site_A3": 33.71, "by_element": {"Gd": {"coordination": 6.4, "bond_A": 2.291, "bader_charge_e": 2.19}, "Hf": {"coordination": 6.8, "bond_A": 2.133, "bader_charge_e": 2.73}, "Zr": {"coordination": 6.7, "bond_A": 2.145, "bader_charge_e": 2.68}, "O": {"coordination": 3.4, "bond_A": 2.142, "bader_charge_e": -1.36}}, "mean_stress_in_the_plane_GPa": 0.0}, "r²SCAN": {"a_b_c_A": [5.178, 4.969, 5.278], "angles_deg": [90.2, 90.1, 90.0]}, "PBEsol": {"a_b_c_A": [5.154, 4.951, 5.261], "angles_deg": [90.2, 90.1, 90.0]}, "LDA": {"a_b_c_A": [5.109, 4.915, 5.22], "angles_deg": [90.2, 90.1, 90.0]}, "gap_eV": {"r²SCAN+rVV10": 3.95, "r²SCAN": 4.04, "PBEsol": 3.54, "LDA": 3.49, "HSE06": 5.06}, "last_filled_and_first_empty_levels'_shifts_from_the_polar_phase_eV": {"HSE06": [-0.13, 0.03]}, "lowest_sites_found": [{"what": "anion vacancy", "bonded_sites": ["Gd", "Hf", "Zr"], "nearest_dopant_A": 2.0}]}, "tetragonal (P4₂/nmc)": {"search": "PET-MAD relaxed 18 starts, of which 18 kept this phase, and r²SCAN+rVV10 refined 3.", "r²SCAN+rVV10": {"a_b_c_A": [5.163, 4.957, 5.201], "angles_deg": [90.8, 90.5, 90.0], "volume_per_cation_site_A3": 33.27, "by_element": {"Gd": {"coordination": 7.8, "bond_A": 2.344, "bader_charge_e": 2.22}, "Hf": {"coordination": 6.3, "bond_A": 2.112, "bader_charge_e": 2.72}, "Zr": {"coordination": 6.9, "bond_A": 2.156, "bader_charge_e": 2.7}, "O": {"coordination": 3.4, "bond_A": 2.145, "bader_charge_e": -1.36}}, "mean_stress_in_the_plane_GPa": -4.3, "rms_shift_from_the_pure_phase_A": 0.18, "share_of_Hf_and_Zr_with_eight_bonds_of_those_that_vacancies_allow": 0.88}, "r²SCAN": {"a_b_c_A": [5.178, 4.969, 5.24], "angles_deg": [91.6, 90.1, 90.0]}, "PBEsol": {"a_b_c_A": [5.154, 4.951, 5.186], "angles_deg": [90.9, 90.5, 90.0]}, "LDA": {"a_b_c_A": [5.109, 4.915, 5.089], "angles_deg": [89.6, 90.0, 90.0]}, "gap_eV": {"r²SCAN+rVV10": 4.52, "r²SCAN": 4.6, "PBEsol": 4.01, "LDA": 3.96, "HSE06": 5.68}, "last_filled_and_first_empty_levels'_shifts_from_the_polar_phase_eV": {"HSE06": [-0.05, 0.74]}, "lowest_sites_found": [{"what": "anion vacancy", "bonded_sites": ["Hf", "Hf", "Hf", "Zr"], "nearest_dopant_A": 4.2}]}, "best-oriented polar": {"search": "PET-MAD relaxed 18 starts, of which 18 kept this phase, and r²SCAN+rVV10 refined 1.", "r²SCAN+rVV10": {"a_b_c_A": [5.163, 4.957, 5.29], "angles_deg": [90.1, 90.0, 90.0], "volume_per_cation_site_A3": 33.85, "by_element": {"Gd": {"coordination": 6.4, "bond_A": 2.292, "bader_charge_e": 2.19}, "Hf": {"coordination": 6.7, "bond_A": 2.129, "bader_charge_e": 2.73}, "Zr": {"coordination": 6.6, "bond_A": 2.139, "bader_charge_e": 2.68}, "O": {"coordination": 3.4, "bond_A": 2.138, "bader_charge_e": -1.36}}, "mean_stress_in_the_plane_GPa": -1.0}, "r²SCAN": {"a_b_c_A": [5.178, 4.969, 5.306], "angles_deg": [90.1, 90.0, 90.0]}, "PBEsol": {"a_b_c_A": [5.154, 4.951, 5.281], "angles_deg": [90.1, 89.9, 90.0]}, "LDA": {"a_b_c_A": [5.109, 4.915, 5.236], "angles_deg": [90.1, 90.0, 90.0]}, "gap_eV": {"r²SCAN+rVV10": 3.82, "r²SCAN": 3.89, "PBEsol": 3.41, "LDA": 3.38, "HSE06": 4.92}, "last_filled_and_first_empty_levels'_shifts_from_the_polar_phase_eV": {"HSE06": [-0.07, -0.04]}}, "non-polar orthorhombic (Pbcn)": {"not_found": "It wasn't found without stress, so it wasn't tried as a film."}}, "r²SCAN+rVV10_structure_of_the_polar_phase": {"cell_A": [[10.327, 0.0, 0.0], [0.0, 9.913, 0.0], [0.001, 0.069, 10.33]], "fractional_positions": {"Gd": "0.0112 0.0042 0.0047; 0.2396 0.5051 0.2568", "Hf": "0.0161 0.0110 0.4988; 0.9803 0.2405 0.7501; 0.0151 0.5121 0.5033; 0.9852 0.7400 0.2505; 0.2652 0.2403 0.5043; 0.2658 0.7439 0.5008; 0.5017 0.2363 0.2594; 0.4853 0.2403 0.7518; 0.5140 0.5113 0.9960; 0.5136 0.5133 0.4964; 0.4829 0.7442 0.2474; 0.7334 0.0096 0.7518; 0.7651 0.2425 0.0001; 0.7679 0.2417 0.5031; 0.7668 0.7371 0.9955", "Zr": "0.9814 0.2445 0.2520; 0.0144 0.5106 0.0004; 0.9815 0.7394 0.7483; 0.2365 0.0150 0.2547; 0.2317 0.0071 0.7451; 0.2612 0.2330 0.9828; 0.2330 0.5095 0.7483; 0.2656 0.7403 0.9967; 0.5160 0.0082 0.0034; 0.5167 0.0072 0.5030; 0.4838 0.7406 0.7487; 0.7406 0.0075 0.2504; 0.7310 0.5130 0.2491; 0.7311 0.5085 0.7474; 0.7664 0.7422 0.4993", "O": "0.1415 0.1587 0.1304; 0.1203 0.1543 0.3778; 0.1273 0.1491 0.6230; 0.1222 0.1516 0.8660; 0.0605 0.4113 0.1811; 0.1793 0.4124 0.4543; 0.0600 0.4157 0.6913; 0.1904 0.4162 0.9464; 0.1253 0.6591 0.1224; 0.1184 0.6502 0.3783; 0.1311 0.6480 0.6239; 0.1183 0.6428 0.8722; 0.0687 0.9176 0.2074; 0.1892 0.9205 0.4411; 0.0629 0.9120 0.6785; 0.1911 0.9073 0.9203; 0.3836 0.1398 0.1287; 0.3740 0.1109 0.3769; 0.3828 0.1075 0.6248; 0.3708 0.0983 0.8728; 0.4160 0.3551 0.4053; 0.3134 0.3348 0.6856; 0.4310 0.3407 0.9286; 0.3851 0.6107 0.1208; 0.3741 0.6187 0.3802; 0.3792 0.6023 0.6238; 0.3692 0.6037 0.8724; 0.3220 0.8530 0.1716; 0.4330 0.8466 0.4255; 0.3177 0.8389 0.6768; 0.4397 0.8376 0.9304; 0.6357 0.1466 0.1284; 0.6237 0.1459 0.3812; 0.6327 0.1481 0.6291; 0.6155 0.1469 0.8790; 0.5457 0.4122 0.1766; 0.6735 0.4063 0.4261; 0.5615 0.4093 0.6741; 0.6799 0.4104 0.9298; 0.6300 0.6479 0.1240; 0.6175 0.6490 0.3735; 0.6279 0.6456 0.6218; 0.6192 0.6468 0.8732; 0.5672 0.9166 0.1857; 0.6854 0.9120 0.4318; 0.5650 0.9130 0.6828; 0.6847 0.9135 0.9341; 0.8774 0.1153 0.1330; 0.8693 0.1055 0.3799; 0.8807 0.1028 0.6254; 0.8604 0.1116 0.8711; 0.8070 0.3443 0.1808; 0.9291 0.3438 0.4332; 0.8135 0.3390 0.6795; 0.9357 0.3364 0.9339; 0.8786 0.6055 0.1239; 0.8678 0.6044 0.3729; 0.8784 0.6031 0.6237; 0.8654 0.5955 0.8730; 0.8222 0.8434 0.1714; 0.9347 0.8393 0.4321; 0.8117 0.8388 0.6805; 0.9289 0.8256 0.9215"}}, "notes_on_the_results": {"doubts": ["Of the Hf and Zr that could have eight bonds in the tetragonal cell, fewer keep them in r²SCAN (61%) than in r²SCAN+rVV10 (88%). So that cell has distorted there, and part of the difference between the functionals is one of structure."]}, "run_times": ["one phase's search with PET-MAD, and its r²SCAN+rVV10 relaxations in our DFT code, 3 runs (95 atoms): 1,037 to 1,419 s each on 4 vCPUs (AMD EPYC).", "one phase's search with PET-MAD, and its r²SCAN+rVV10 relaxations in our DFT code, 7 runs (95 atoms): 815 to 3,901 s each on 8 vCPUs (AMD EPYC).", "tighter r²SCAN+rVV10 relaxations of the phases in our DFT code, 6 runs (95 atoms): 62 to 144 s each on 8 vCPUs (AMD EPYC, Intel Xeon).", "one phase's r²SCAN+rVV10 relaxations in our DFT code as a clamped film, with starts and steps from PET-MAD, 5 runs (95 atoms): 262 to 749 s each on 8 vCPUs (AMD EPYC, AMD EPYC 9755, Intel Xeon).", "r²SCAN+rVV10 single points in our DFT code, with a search for lower electronic states and Bader charges (95 atoms): 4,543 s on 8 vCPUs (Intel Xeon).", "the phases, bands and saddle relaxed again in r²SCAN, in our DFT code, with steps from PET-MAD (95 atoms): 3,788 s on 8 vCPUs (Intel Xeon).", "tighter r²SCAN relaxations of the phases in our DFT code (95 atoms): 261 s on 8 vCPUs (AMD EPYC).", "r²SCAN single points in our DFT code, with a search for lower electronic states (95 atoms): 1,240 s on 8 vCPUs (Intel Xeon).", "the phases, bands and saddle relaxed again in PBEsol, in our DFT code, with steps from PET-MAD (95 atoms): 1,717 s on 8 vCPUs (Intel Xeon).", "tighter PBEsol relaxations of the phases in our DFT code (95 atoms): 716 s on 8 vCPUs (Intel Xeon).", "PBEsol single points in our DFT code, with a search for lower electronic states (95 atoms): 1,891 s on 8 vCPUs (Intel Xeon).", "the phases, bands and saddle relaxed again in LDA, in our DFT code, with steps from PET-MAD (95 atoms): 3,678 s on 8 vCPUs (Intel Xeon).", "tighter LDA relaxations of the phases in our DFT code (95 atoms): 210 s on 8 vCPUs (Intel Xeon).", "LDA single points in our DFT code, with a search for lower electronic states (95 atoms): 420 s on 8 vCPUs (AMD EPYC).", "HSE06 single points in our DFT code, with a search for lower electronic states (95 atoms): 7,279 s on 16 vCPUs (Intel Xeon)."]}